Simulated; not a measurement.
{"formula": "SnGeMoO6", "space_group": "P4_2nm", "property": "Bader charges", "method": {"name": "r²SCAN, with Bader's analysis of the density", "program": "our DFT code", "known_error": "In our tests on over 100 crystals, our DFT code's and VASP's mean charges of an element differed by 0.01 e in the median, and by about 0.3 e at most, in perchlorates, where our DFT code's match a calculation with all the electrons."}, "notes": ["A Bader charge is not an oxidation state: in a salt it's usually smaller, and in an alloy it also counts how the atoms share the space.", "Our own script averages the atoms' charges, and gives any maximum of the density on a bond between two like atoms of a non-metal or metalloid to those atoms.", "The values leave out spin–orbit coupling.", "The remaining notes are on the crystal's structure and ground state.", "r²SCAN can choose the wrong magnetic order, or give one to a crystal that really has none."], "caution": "The crystal's structure or ground state is in some doubt; see the notes after the results.", "values": {"mean_charges_e": {"Sn": 2.6, "Ge": 2.55, "Mo": 2.36, "O": -1.25}, "mean_basin_volumes_Å3": {"Sn": 9.8, "Ge": 6.3, "Mo": 10.5, "O": 12.0}}, "structure": {"cell": {"a": 4.611, "c": 9.27}, "sites": [["Sn", "2a", 0, 0, 0], ["Ge", "2a", 0, 0, 0.3343], ["Mo", "2a", 0, 0, 0.6681], ["O", "4c", 0.1869, 0.1869, 0.4921], ["O", "4c", 0.1931, 0.1931, 0.177], ["O", "4c", 0.2079, 0.2079, 0.832]], "relaxed_in": "r²SCAN", "starting_structure": "a calculated one from the Alexandria database"}, "ground_state": {"method": "r²SCAN", "program": "our DFT code", "energy_above_hull_meV_per_atom": 84, "magnetic_order": "antiferromagnetic"}, "notes_on_the_results": {"notes": ["The remaining notes are on the crystal's structure and ground state.", "In its magnetic order, a distortion strains the crystal by up to 0.6% and shifts atoms by up to 0.02 Å, which is averaged out in the structure that is given.", "Without a U, the gap in r²SCAN of a compound with moments on an open d shell can be several times too narrow."]}, "run_times": {"this_property": ["Our DFT code, r²SCAN single point with Bader charges (36 atoms, 96 k-points, spin-polarised): 80 s on 16 vCPUs (AMD EPYC)."]}}